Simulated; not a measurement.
{"material": "amorphous Si₆₉Ge₃₁ oxide", "family": "silicate glasses and oxynitrides", "design": {"base": "Si", "second": "Ge", "second_percent": 31, "third": null, "third_percent": 0, "fourth": null, "fourth_percent": 0, "nitrogen": 0}, "nominal_atomic_percent": {"Ge": 10.33, "O": 66.67, "Si": 23.0}, "method": "One cell of this glass, which learned potentials quenched from the melt and DFT then relaxed. One cell's values scatter about the glass's. Springs kept the hot anions from pairing. So fast a quench leaves more disorder than a real glass has, and the composition may really crystallise or unmix. VASP then calculated the cells in r²SCAN+rVV10 at one k-point, without spin. A cell counts as relaxed if no force is over 0.15 eV/Å. A learned potential proposes how the ions follow a strain or a field, and directions in which it slides are pinned. That can leave one cell's modulus a fifth too high. The moduli are Voigt's averages, an upper bound. Neighbours are counted within 1.32 times the cation's usual distance to its three nearest anions, and their means are over the cations. The mean bond length averages each kind of bond's median. The formation energy is from the elements' crystals and molecules, whose runs had their own cutoff and k-meshes, with no correction. The electrons' responses are plain r²SCAN's. The spectrum is of independent electrons on a finer mesh, with the empty bands raised by HSE06's shift. Tauc's line is fitted where α is 30,000 to 100,000 per cm, and no gap is given where it ends well below the cells' lowest transitions. The index is at 633 nm, from ε∞ in a finite field, with that spectrum's dispersion.", "check_against_measurements": {"summary": "Against measurements on dense films and bulk glasses of oxides and oxynitrides, this method's mean error, and its root-mean-square error in a change, were: density 1% low and 5% (45 cases); Young's modulus 18% low and 21% (29 cases); index 1% high and 3% (34 cases); dielectric constant κ 3% low and 37% (76 cases); Tauc gap 13% low and 23% (31 cases, and 1 with no value). Over amorphous materials of all sorts, they were 1% high and 2% for 50 bond lengths, and 1% high and 13% for 53 coordination numbers. No formation energy or thermal conductivity was compared.", "properties": {"density": {"bar": "met", "least_change_taken_as_resolved": "12%"}, "Young's modulus": {"bar": "missed, with an error in a change of 21% (23% among films), against a bar of 11% and 64% for predicting no change", "least_change_taken_as_resolved": "26%"}, "refractive index": {"bar": "missed, with an error in a change of 4.1% among films, against a bar of 3.5% and 19% for predicting no change", "least_change_taken_as_resolved": "7%"}, "dielectric constant κ": {"bar": "missed, with an error in a change of 37% (45% among films), against a bar of 15% and 90% for predicting no change", "least_change_taken_as_resolved": "45%"}, "Tauc gap": {"bar": "missed, with an error in a change of 23%, against a bar of 9% and 39% for predicting no change", "least_change_taken_as_resolved": "26%"}, "mean bond length": {"bar": "missed, with an error in a change of 2.7% among films, against a bar of 2% and 22% for predicting no change", "least_change_taken_as_resolved": "4%"}, "mean coordination number": {"bar": "missed, with an error in a change of 13% (15% among films), against a bar of 10% and 69% for predicting no change", "least_change_taken_as_resolved": "17%"}}}, "atoms_in_the_cell": {"Ge": 10, "O": 66, "Si": 23}, "density_g_per_cm3": 2.553, "youngs_modulus_gpa": 57.745, "mean_coordination": 4.0, "mean_bond_length_angstrom": 1.656, "formation_energy_ev_per_atom": -2.604, "static_dielectric_constant": 4.016, "refractive_index": 1.486, "tauc_gap_ev": 6.155, "bulk_modulus_gpa": 27.138, "shear_modulus_gpa": 25.208, "electronic_dielectric_constant": 2.183, "hse06_gap_between_levels_at_gamma_ev": 6.253, "failures": [], "structure_from_the_learned_potential": {"cubic_cell_side_angstrom": 11.704, "positions_angstrom": {"Ge": [[9.911, 0.118, 9.018], [10.068, 6.441, 4.328], [0.336, 9.687, 9.412], [2.979, 5.308, 5.99], [10.372, 2.653, 2.21], [10.408, 9.774, 4.407], [8.758, 0.402, 3.683], [3.191, 11.005, 9.502], [1.211, 4.112, 3.507], [6.977, 7.843, 7.333]], "O": [[5.697, 2.326, 6.761], [1.868, 10.174, 8.708], [9.823, 1.019, 2.462], [10.375, 5.971, 2.66], [1.239, 5.789, 3.004], [8.781, 0.856, 10.105], [10.257, 6.807, 10.874], [10.105, 3.144, 6.111], [9.018, 10.514, 8.264], [4.457, 2.63, 11.018], [0.277, 5.362, 0.606], [1.888, 4.238, 5.106], [11.234, 11.16, 9.935], [11.009, 8.778, 8.324], [0.006, 10.665, 3.693], [2.086, 3.239, 2.263], [6.868, 10.665, 10.245], [9.436, 5.118, 7.64], [4.514, 8.852, 4.07], [7.25, 3.73, 8.39], [3.272, 10.724, 11.236], [6.588, 8.445, 8.901], [5.021, 2.376, 4.264], [7.982, 5.919, 9.619], [7.158, 1.031, 3.453], [11.542, 2.484, 0.941], [10.984, 5.588, 5.566], [8.919, 3.485, 1.807], [3.109, 1.023, 9.321], [7.034, 5.098, 2.707], [4.637, 9.902, 1.666], [0.663, 8.665, 10.765], [6.397, 1.277, 9.026], [0.338, 7.793, 1.552], [5.693, 8.342, 6.282], [2.087, 1.905, 11.621], [4.861, 11.49, 3.71], [10.636, 8.073, 4.239], [5.784, 6.521, 4.395], [8.899, 10.352, 3.686], [8.387, 6.248, 4.688], [3.433, 6.929, 5.507], [8.141, 1.621, 7.128], [4.652, 10.32, 8.828], [9.573, 0.808, 5.171], [6.483, 3.625, 0.665], [2.455, 5.438, 7.649], [1.379, 0.786, 2.294], [10.466, 10.027, 6.118], [10.096, 4.465, 10.602], [11.295, 3.379, 3.547], [2.536, 10.326, 3.246], [0.807, 5.567, 9.749], [2.318, 3.46, 9.435], [5.085, 8.842, 10.995], [2.751, 8.405, 0.619], [10.57, 1.104, 7.724], [0.22, 4.132, 7.681], [6.834, 4.13, 5.113], [6.646, 1.157, 11.599], [5.069, 1.662, 1.807], [8.644, 8.279, 6.968], [6.956, 6.101, 7.277], [8.166, 5.626, 0.462], [0.868, 10.242, 1.188], [4.427, 4.391, 5.966]], "Si": [[4.846, 7.642, 5.073], [7.922, 5.175, 8.189], [7.671, 4.421, 1.412], [9.016, 5.72, 10.819], [10.645, 4.514, 6.756], [4.136, 10.141, 3.19], [11.339, 5.54, 10.838], [7.019, 5.501, 4.25], [5.618, 2.289, 0.412], [1.371, 2.09, 1.337], [1.468, 4.596, 8.622], [6.865, 2.259, 7.849], [3.958, 9.441, 0.283], [3.003, 2.284, 10.345], [5.54, 1.191, 3.29], [7.189, 0.537, 10.231], [1.163, 8.778, 0.587], [9.774, 9.358, 7.411], [5.481, 3.3, 5.498], [0.113, 6.262, 1.944], [1.174, 10.929, 2.619], [9.622, 1.671, 6.518], [5.799, 9.57, 9.72]]}}, "structure_relaxed_by_dft": {"cubic_cell_side_angstrom": 11.645, "positions_angstrom": {"Ge": [[9.895, 0.104, 8.969], [10.02, 6.411, 4.338], [0.37, 9.6, 9.343], [2.95, 5.288, 5.963], [10.317, 2.637, 2.167], [10.338, 9.74, 4.389], [8.696, 0.402, 3.618], [3.22, 10.927, 9.415], [1.208, 4.087, 3.481], [6.951, 7.785, 7.296]], "O": [[5.633, 2.263, 6.731], [1.908, 10.067, 8.633], [9.738, 0.999, 2.361], [10.295, 5.961, 2.659], [1.214, 5.781, 3.025], [8.78, 0.858, 10.066], [10.173, 6.804, 10.789], [9.98, 3.14, 6.094], [8.978, 10.429, 8.257], [4.454, 2.611, 10.928], [0.266, 5.384, 0.612], [1.908, 4.174, 5.074], [11.24, 11.093, 9.865], [10.983, 8.697, 8.249], [11.627, 10.629, 3.655], [2.095, 3.264, 2.208], [6.875, 10.589, 10.265], [9.401, 5.14, 7.626], [4.489, 8.827, 4.055], [7.266, 3.642, 8.3], [3.289, 10.669, 11.156], [6.626, 8.382, 8.88], [4.95, 2.413, 4.234], [7.876, 5.841, 9.585], [7.101, 1.073, 3.443], [11.493, 2.513, 0.892], [10.961, 5.543, 5.546], [8.868, 3.49, 1.793], [3.111, 1.003, 9.227], [6.99, 5.068, 2.736], [4.642, 9.885, 1.66], [0.675, 8.582, 10.709], [6.384, 1.219, 8.992], [0.321, 7.801, 1.584], [5.649, 8.315, 6.279], [2.096, 1.862, 11.54], [4.811, 11.465, 3.717], [10.607, 8.036, 4.283], [5.744, 6.489, 4.412], [8.815, 10.288, 3.662], [8.344, 6.214, 4.719], [3.384, 6.913, 5.473], [8.076, 1.494, 7.036], [4.701, 10.25, 8.773], [9.576, 0.829, 5.065], [6.434, 3.644, 0.661], [2.404, 5.44, 7.611], [1.344, 0.828, 2.299], [10.397, 10.027, 6.096], [10.015, 4.452, 10.579], [11.235, 3.345, 3.523], [2.509, 10.287, 3.204], [0.783, 5.536, 9.703], [2.313, 3.438, 9.376], [5.079, 8.763, 10.951], [2.743, 8.375, 0.65], [10.53, 1.08, 7.653], [0.208, 4.065, 7.65], [6.801, 4.091, 5.134], [6.653, 1.176, 11.567], [5.011, 1.668, 1.787], [8.613, 8.217, 6.9], [6.897, 6.042, 7.23], [8.109, 5.654, 0.493], [0.861, 10.239, 1.138], [4.412, 4.393, 6.013]], "Si": [[4.804, 7.622, 5.064], [7.871, 5.119, 8.141], [7.619, 4.431, 1.422], [8.932, 5.712, 10.773], [10.58, 4.484, 6.736], [4.11, 10.113, 3.177], [11.257, 5.535, 10.79], [6.977, 5.468, 4.278], [5.594, 2.294, 0.405], [1.375, 2.101, 1.302], [1.447, 4.566, 8.581], [6.833, 2.172, 7.785], [3.959, 9.393, 0.289], [3.004, 2.254, 10.263], [5.48, 1.22, 3.277], [7.192, 0.521, 10.213], [1.156, 8.753, 0.592], [9.731, 9.296, 7.373], [5.429, 3.283, 5.501], [0.097, 6.265, 1.96], [1.15, 10.904, 2.587], [9.568, 1.632, 6.453], [5.823, 9.498, 9.698]]}}, "run_times": ["melt and quench on the learned potential PET-MAD-S 1.6, 2 runs (99 atoms): 3,506 to 3,688 s each on 4 vCPUs (Intel Xeon).", "r²SCAN+rVV10 relaxation in VASP, 6 runs (99 to 102 atoms): 552 to 1,271 s each on 16 vCPUs (AMD EPYC, Intel Xeon).", "r²SCAN response to a field in VASP, 4 runs (99 to 102 atoms): 1,110 to 2,840 s each on 16 vCPUs (AMD EPYC, Intel Xeon).", "r²SCAN response to a field in VASP (again, by damped steps, as the Born charges had missed their sum rule), 3 runs (99 atoms): 1,234 to 3,696 s each on 16 vCPUs (AMD EPYC).", "r²SCAN+rVV10 force constants in VASP, 4 runs (99 to 102 atoms): 1,093 to 1,314 s each on 16 vCPUs (AMD EPYC, Intel Xeon).", "r²SCAN+rVV10 elastic constants in VASP, 5 runs (99 to 102 atoms): 1,538 to 2,593 s each on 16 vCPUs (AMD EPYC, Intel Xeon).", "HSE06 levels in VASP, 4 runs (99 to 102 atoms): 191 to 420 s each on 16 vCPUs (AMD EPYC, Intel Xeon).", "r²SCAN optical spectrum in VASP, 4 runs (99 to 102 atoms): 524 to 1,480 s each on 16 vCPUs (AMD EPYC, Intel Xeon).", "melt and quench on the learned potential PET-MAD-S 1.6 (with VASP's single points, to correct its pressure), 4 runs (99 to 102 atoms): 5,595 to 6,265 s each on 4 vCPUs (AMD EPYC).", "r²SCAN+rVV10 elastic constants in VASP, with no result: 1,798 s on 16 vCPUs (AMD EPYC)."]}